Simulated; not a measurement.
{"formula": "MnAgAu2", "space_group": "Fm-3m", "property": "relaxed structure and formation energy", "method": {"name": "r²SCAN", "program": "dft", "known_error": "On magnetic metals in our tests, it missed measured formation enthalpies by 0.08 eV per atom and volumes by 2% on average. Its competing phases and elements may have used any of our builds. Put on one zero, their energies agreed within 0.13 meV per atom in nine of ten, but about one magnetic run in fifty ended in another state."}, "notes": ["A learned potential took the relaxation's first steps, and DFT finished it. No distortion of lower symmetry was looked for, except any that an order of spins or orbitals brings, so the crystal may be unstable against one.", "The values with spin–orbit coupling rest on a further run, with no atom moved and the spins started along c. All the others leave it out.", "The hull is built from a list of measured and predicted phases of these elements, in the same method. Most of those were relaxed by a learned potential and then loosely by DFT, which in a few left the potential's cell as it was.", "In our tests the cohesive energies of 22 transition metals missed by 0.4 eV per atom on average, and a compound carries its elements' errors in proportion.", "The states at the Fermi level are averaged over about 0.1 eV.", "The formation energy is relative to antiferromagnetic δ-Mn (lower in r²SCAN than its usual form), fcc Ag and fcc Au.", "Our list of phases has no other structure of this formula, so none was compared.", "r²SCAN can give a metal moments that are too large, or that the real one lacks, and can choose the wrong order."], "caution": "Some of these results are doubtful; see the notes after them.", "values": {"formation_energy_eV_per_atom": -0.173, "energy_above_hull_meV_per_atom": 58, "cohesive_energy_eV_per_atom": 3.41, "band_gap_eV": 0.0, "states_at_fermi_level_per_eV_per_atom": 0.3, "unenhanced_sommerfeld_coefficient_mJ_per_K2_per_mol_of_atoms": 0.7, "density_g_per_cm3": 13.54, "volume_Å3_per_atom": 17.06, "magnetic_order": "antiferromagnetic", "kind_of_order_is_decided_in_this_method": true, "net_moment_μB_per_formula_unit": 0.0, "formation_energy_with_spin_orbit_eV_per_atom": -0.175, "band_gap_with_spin_orbit_eV": 0.0, "states_at_fermi_level_with_spin_orbit_per_eV_per_atom": 0.31, "dimensions_of_bonding": 3, "is_polar": false, "nearest_neighbours_Å": {"Ag–Au": 2.81, "Mn–Au": 2.81}, "neighbours": {"Mn": "8 Au at 2.81 Å and 6 Ag at 3.24 Å", "Ag": "8 Au at 2.81 Å and 6 Mn at 3.24 Å", "Au": "4 Mn at 2.81 Å, 4 Ag at 2.81 Å and 6 Au at 3.24 Å"}, "lowest_mixture_of_other_formulas": [{"formula": "Mn2Au3", "space_group": "I4/mmm", "share_of_atoms": 0.417, "formation_energy_eV_per_atom": -0.326, "structure_is_from": "Alexandria"}, {"formula": "Ag3Au", "space_group": "Pm-3m", "share_of_atoms": 0.333, "formation_energy_eV_per_atom": -0.059, "structure_is_from": "the Materials Project"}, {"formula": "MnAu2", "space_group": "I4/mmm", "share_of_atoms": 0.25, "formation_energy_eV_per_atom": -0.299, "structure_is_from": "the Materials Project"}], "energy_above_that_mixture_meV_per_atom": 58}, "structure": {"cell": {"a": 6.487}, "sites": [["Mn", "4a", 0, 0, 0], ["Ag", "4b", 0.5, 0.5, 0.5], ["Au", "8c", 0.25, 0.25, 0.25]], "relaxed_in": "r²SCAN", "before_relaxation": {"source": "a calculated one from the Alexandria database", "space_group": "Fm-3m", "cell": {"a": 6.519}, "sites": [["Mn", "4a", 0, 0, 0], ["Ag", "4b", 0.5, 0.5, 0.5], ["Au", "8c", 0.25, 0.25, 0.25]]}}, "notes_on_the_results": {"notes": ["A non-collinear magnetic order, of which none was calculated, is likely to be lower.", "In its magnetic order, a distortion strains the crystal by up to 0.2%, which is averaged out in the structure that is given."]}, "run_times": {"relaxation_and_ground_state": ["The learned potential PET-OMat, first guess at the structure, which DFT may not use (4 atoms): 11 s on 4 vCPUs (AMD EPYC).", "r²SCAN single point, 6 runs (spin-polarised): from 4 s (4 atoms, 5×5×5 k-mesh) to 44 s (16 atoms, 128 k-points, light settings) on 4 vCPUs (Intel Xeon), summing to 1.8 min.", "r²SCAN single point (8 atoms, 1,728 k-points, spin-polarised): 20 s on 16 vCPUs (Intel Xeon).", "r²SCAN relaxation (4 atoms, 8×8×8 k-mesh, spin-polarised, 5 steps): 12 s on 4 vCPUs (Intel Xeon).", "r²SCAN relaxation, 4 runs (spin-polarised): from 8 s (8 atoms, 256 k-points, 5 steps) to 37 s (4 atoms, 3,456 k-points, 4 steps) on 16 vCPUs (Intel Xeon), summing to 89 s.", "r²SCAN single point with band energies (8 atoms, 1,728 k-points, bands at 154 k-points, spin-polarised): 25 s on 16 vCPUs (Intel Xeon).", "r²SCAN single point with density of states (8 atoms, 196 k-points, 1,568-point k-mesh for the density of states, spin-polarised): 21 s on 16 vCPUs (Intel Xeon).", "r²SCAN+SOC single point with density of states (8 atoms, 196 k-points, 1,568-point k-mesh for the density of states): 1.8 min on 16 vCPUs (Intel Xeon).", "Together these used 78 vCPU-minutes."]}}